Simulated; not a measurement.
{"formula": "C22H16Cl2N6O4", "space_group": "P-1", "property": "orbital make-up of the electronic states", "method": {"name": "r²SCAN+rVV10, with Löwdin's projections of the states", "program": "our DFT code", "known_error": "In our tests on 61 crystals, our DFT code and VASP agreed within 0.05 eV on a centre and 1 point on a share nine times in ten, but another choice of orbitals often changes a share by 10 to 60% of itself, and typically moves a centre by 0.1 eV, or by 0.3 for an early metal's d and 0.7 for a metal's p."}, "notes": ["Our DFT code projects the states on free atoms' orbitals, made orthogonal by Löwdin's method, and our own script averages over energy, so counts and shares are approximate.", "A shell's centre is the mean energy of the middle 80% of its filled states, over all its element's atoms, and its marks are the means around their 10% and 90% points. Its count includes its share of the bonds, so a formally empty shell has one too.", "What a shell has below the lowest energy that is counted, as in the 2s bands of N, O and F, is left out, so its count can be short.", "Energies are from the valence-band top, and states are counted down to −12 eV. A shell may have gaps between its marks, so its centre is a mean and needn't be a level. Weight in a distant band can pull a mark far out, and the centre too.", "The shares of the highest filled and the lowest empty state are means over any states that are degenerate with them. Those within 0.3 eV can differ, since a flatter band nearby can outweigh that state.", "The rest of the states lies in shells that aren't named, such as most elements' outer s, or in no orbital, as between the atoms."], "caution": "The crystal's structure or ground state is in some doubt; see the notes after the results.", "values": {"filled_shells": {"C 2p": {"electrons_per_atom": 2.5, "centre_eV": -5.29, "lower_mark_eV": -9.2, "upper_mark_eV": -1.8}, "H 1s": {"electrons_per_atom": 0.6, "centre_eV": -5.96, "lower_mark_eV": -9.4, "upper_mark_eV": -3.0}, "O 2p": {"electrons_per_atom": 4.6, "centre_eV": -4.3, "lower_mark_eV": -8.7, "upper_mark_eV": -1.1}, "N 2p": {"electrons_per_atom": 3.4, "centre_eV": -3.38, "lower_mark_eV": -6.3, "upper_mark_eV": -1.9}, "Cl 3p": {"electrons_per_atom": 5.0, "centre_eV": -3.25, "lower_mark_eV": -6.4, "upper_mark_eV": -1.3}}, "shares_within_0.3_eV_of_the_valence_band_top_percent": {"C 2p": 51, "Cl 3p": 26, "O 2p": 21, "the rest": 2}, "shares_within_0.3_eV_of_the_conduction_band_bottom_percent": {"C 2p": 53, "O 2p": 43, "Cl 3p": 1, "the rest": 2}, "shares_of_the_highest_filled_state_percent": {"C 2p": 52, "Cl 3p": 24, "O 2p": 22, "the rest": 2}, "shares_of_the_lowest_empty_state_percent": {"C 2p": 54, "O 2p": 40, "Cl 3p": 3, "the rest": 2}}, "structure": {"cell": {"a": 3.742, "b": 10.765, "c": 13.521, "alpha": 105.92, "beta": 90.2, "gamma": 92.1}, "sites": [["C", "2i", 0.0693, 0.369, 0.4989], ["C", "2i", 0.1226, 0.5504, 0.417], ["C", "2i", 0.1924, 0.4252, 0.4132], ["C", "2i", 0.1945, 0.1304, 0.7625], ["C", "2i", 0.2252, 0.1043, 0.9371], ["C", "2i", 0.2436, 0.0771, 0.6581], ["C", "2i", 0.2933, 0.6005, 0.8877], ["C", "2i", 0.2698, 0.0557, 0.8292], ["C", "2i", 0.2889, 0.6246, 0.998], ["C", "2i", 0.3697, 0.9531, 0.6244], ["C", "2i", 0.3923, 0.931, 0.7888], ["H", "2i", 0.1491, 0.6756, 0.8661], ["H", "2i", 0.0988, 0.227, 0.7929], ["H", "2i", 0.1667, 0.5059, 0.8519], ["H", "2i", 0.1866, 0.1323, 0.6042], ["H", "2i", 0.4142, 0.9069, 0.5438], ["H", "2i", 0.415, 0.2564, 0.3429], ["H", "2i", 0.4557, 0.8714, 0.8389], ["H", "2i", 0.5669, 0.6014, 0.861], ["O", "2i", 0.1389, 0.2565, 0.4921], ["O", "2i", 0.3638, 0.3508, 0.3379], ["N", "2i", 0.1883, 0.1425, 0.0249], ["N", "2i", 0.2839, 0.6437, 0.0863], ["N", "2i", 0.4428, 0.8819, 0.6885], ["Cl", "2i", 0.2551, 0.6156, 0.32]], "relaxed_in": "r²SCAN+rVV10", "starting_structure": "a measured one from the Crystallography Open Database"}, "ground_state": {"method": "r²SCAN+rVV10", "program": "our DFT code", "energy_above_hull_meV_per_atom": 348, "magnetic_order": "none"}, "notes_on_the_results": {"notes": ["The remaining notes are on the crystal's structure and ground state.", "Its volume ends 6% smaller than in the measured structure from which it began. The calculation leaves out thermal and zero-point expansion.", "In our tests on crystals of molecules, so narrow a gap in r²SCAN+rVV10 was typically 25 to 40% narrower than HSE06's, which may itself be too narrow."]}, "run_times": {"this_property": ["Our DFT code, r²SCAN+rVV10 single point with density of states (50 atoms, 63 k-points, 450-point k-mesh for the density of states): 1.7 min on 16 vCPUs (AMD EPYC)."]}}